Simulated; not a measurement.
{"formula": "K3LiPu2S6", "space_group": "C2/m", "property": "band gap", "method": {"name": "HSE06, without phonons or spin–orbit coupling", "program": "dft", "known_error": "We have no test on such magnets, and in our tests on four magnetic dioxides of actinides HSE06 missed the measured gap by 0.3 eV on average."}, "notes": ["The least direct gap is taken within one spin.", "Spin–orbit coupling, which is left out, splits a partly filled f shell, and may change this gap markedly.", "Coordinates of k are in the reciprocal axes of the conventional cell.", "The remaining notes are on the crystal's structure and ground state.", "A partly filled 5f shell has several states in r²SCAN, and a calculation can end in one that is up to 0.1 eV per atom above the lowest, with another gap and another ranking of the magnetic orders.", "r²SCAN puts the filled 5f levels of plutonium too high and the empty ones too low, so the real gap may be much wider than r²SCAN's.", "r²SCAN+rVV10 can choose the wrong magnetic order, or give one to a crystal that really has none."], "caution": "The crystal's structure or ground state is in some doubt; see the notes after the results.", "structure": {"cell": {"a": 6.922, "b": 12.177, "c": 7.563, "beta": 108.02}, "sites": [["K", "2a", 0, 0, 0], ["K", "4g", 0, 0.3412, 0], ["Li", "2d", 0, 0.5, 0.5], ["Pu", "4h", 0, 0.1669, 0.5], ["S", "4i", 0.2208, 0, 0.6977], ["S", "8j", 0.2412, 0.3254, 0.7032]], "relaxed_in": "r²SCAN+rVV10", "starting_structure": "a calculated one from the Alexandria database"}, "values": {"band_gap_eV": 1.65, "gap_type": "indirect", "valence_top_at": "zone-boundary point k = (0, 1, 0)", "conduction_bottom_at": "Γ", "least_direct_gap_eV": 1.76, "least_direct_gap_at": "zone-boundary point k = (0, 1, 0)", "band_gap_with_spin_orbit_eV": null}, "ground_state": {"method": "r²SCAN+rVV10", "program": "dft", "energy_above_hull_meV_per_atom": 7, "band_gap_eV": 0.59, "band_gap_with_spin_orbit_eV": 0.49, "magnetic_order": "ferromagnetic", "kind_of_order_is_decided_in_this_method": false}, "notes_on_the_results": {"notes": ["Both edges belong to the majority spin.", "HSE06 with spin–orbit coupling isn't set up here for magnets. The change that the coupling makes in r²SCAN+rVV10 would leave a gap of 1.55 eV, but what it does to this partly filled shell there needn't hold in HSE06.", "The remaining notes are on the crystal's structure and ground state.", "The ground state's moments on plutonium are the spins alone, without the orbital moments that spin–orbit coupling brings. The real moments on plutonium, and their order, may be quite different, or they may vanish.", "The magnetic order is undecided, since the lowest states are too close to rank with confidence."]}, "run_times": {"this_property": ["HSE06 single point with band energies, 2 runs (12 atoms, 3×3×3 k-mesh, bands at 6 k-points, spin-polarised): 4.1 to 7.2 min each on 16 vCPUs.", "PBEsol+U single point, 2 runs (12 atoms, 12 k-points, spin-polarised): 10 to 97 s each on 4 vCPUs (Intel Xeon).", "PBEsol+U search for the lowest filling of the orbitals (12 atoms, 12 k-points, spin-polarised, light settings): 4.0 min on 4 vCPUs (Intel Xeon).", "Together these used 3.4 vCPU-hours."]}}